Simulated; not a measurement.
{"formula": "Li2MnTiO4", "space_group": "I-4m2", "property": "relaxed structure and formation energy", "method": {"name": "r²SCAN+U (U = 1.7 eV on Mn and 1.4 eV on Ti)", "program": "dft", "known_error": "On oxides and halides with a U in our tests, it missed measured formation enthalpies by 0.03 eV per atom and volumes by 1% on average. Its competing phases and elements may have used any of our builds. Put on one zero, their energies agreed within 0.13 meV per atom in nine of ten, but about one magnetic run in fifty ended in another state."}, "notes": ["A learned potential took the relaxation's first steps, and DFT finished it. No distortion of lower symmetry was looked for, except any that an order of spins or orbitals brings, so the crystal may be unstable against one.", "The hull is built from a list of measured and predicted phases of these elements, in the same method. Most of those were relaxed by a learned potential and then loosely by DFT, which in a few left the potential's cell as it was.", "The energies of the metals with a U, and of O₂, F₂ and Cl₂, each have a shift that is fitted to measured formation enthalpies.", "A label such as Li1 counts that element's sites, in the structure's order.", "The formation energy is relative to bcc Li, Mn's fitted energy, Ti's fitted energy and O₂'s fitted energy.", "The relaxed crystal is itself among the listed phases, one from the Materials Project.", "Its gap is called direct or indirect in the zone of the magnetic cell, which is twice as large as the crystal's primitive cell and folds its bands.", "In our tests on oxides of divalent Mn or Ni, the gap in r²SCAN with a U was mostly too narrow, by up to 1.8 eV.", "r²SCAN+U can choose the wrong magnetic order, or give one to a crystal that really has none."], "structure": {"cell": {"a": 4.048, "c": 9.369}, "sites": [["Li", "2a", 0, 0, 0], ["Li", "2c", 0, 0.5, 0.25], ["Mn", "2b", 0, 0, 0.5], ["Ti", "2d", 0, 0.5, 0.75], ["O", "4e", 0, 0, 0.2514], ["O", "4f", 0, 0.5, 0.5441]], "relaxed_in": "r²SCAN+U (U = 1.7 eV on Mn and 1.4 eV on Ti)", "before_relaxation": {"source": "a calculated one from the Materials Project", "space_group": "I-4m2", "cell": {"a": 4.099, "c": 9.426}, "sites": [["Li", "2a", 0, 0, 0], ["Li", "2c", 0, 0.5, 0.25], ["Mn", "2b", 0, 0, 0.5], ["Ti", "2d", 0, 0.5, 0.75], ["O", "4e", 0, 0, 0.2515], ["O", "4f", 0, 0.5, 0.5441]]}}, "values": {"formation_energy_eV_per_atom": -2.593, "energy_above_hull_meV_per_atom": 57, "band_gap_eV": 0.56, "gap_is_direct": true, "least_direct_gap_eV": 0.56, "density_g_per_cm3": 3.91, "volume_Å3_per_atom": 9.6, "magnetic_order": "antiferromagnetic", "kind_of_order_is_decided_in_this_method": true, "net_moment_μB_per_formula_unit": 0.0, "dimensions_of_bonding": 3, "is_polar": false, "nearest_neighbours_Å": {"Ti–O": 1.93, "Li–O": 2.02, "Mn–O": 2.07}, "neighbours": {"Li1": "6 O (4 at 2.07 and 2 at 2.36 Å) [LiO₆ octahedron, uneven bonds, angles 78 to 102°]", "Li2": "6 O (4 at 2.02 and 2 at 2.76 Å) [LiO₆ octahedron, uneven bonds]", "Mn": "6 O (4 at 2.07 and 2 at 2.33 Å) [MnO₆ octahedron, uneven bonds, angles 78 to 102°]", "Ti": "6 O (2 at 1.93 and 4 at 2.02 Å) [TiO₆ octahedron]", "O1": "3 Li (2 at 2.02 and 1 at 2.36 Å), 2 Ti at 2.02 Å and 1 Mn at 2.33 Å", "O2": "1 Ti at 1.93 Å, 3 Li (2 at 2.07 and 1 at 2.76 Å) and 2 Mn at 2.07 Å"}, "shortest_distances_of_other_pairs_Å": {"Li–Mn": 2.86, "Li–Ti": 2.86, "Li–Li": 3.1, "Mn–Ti": 3.1}, "lowest_mixture_of_other_formulas": [{"formula": "Li2TiO3", "space_group": "C2/c", "share_of_atoms": 0.75, "formation_energy_eV_per_atom": -2.877, "structure_is_from": "the Materials Project"}, {"formula": "MnO", "space_group": "Fm-3m", "share_of_atoms": 0.25, "formation_energy_eV_per_atom": -1.97, "structure_is_from": "the Materials Project"}], "energy_above_that_mixture_meV_per_atom": 57}, "notes_on_the_results": {"notes": ["Through its 6 O, Li1 shares edges with 4 Li, 4 Mn and 4 Ti, and corners with 4 Li (Li–O–Li 157°) and 2 Mn. Through its 6 O, Li2 shares edges with 4 Li, 4 Mn and 4 Ti, and corners with 4 Li (Li–O–Li 179°) and 2 Ti. Through its 6 O, Mn shares edges with 8 Li and 4 Ti, and corners with 2 Li and 4 Mn (Mn–O–Mn 157°). Through its 6 O, Ti shares edges with 8 Li and 4 Mn, and corners with 2 Li and 4 Ti (Ti–O–Ti 179°).", "Another structure of this formula, one from the Materials Project in space group P2/m, lies 15 meV per atom above the crystal.", "Occupations of the d shells' natural orbitals, out of 1 for each spin, with U = 1.7 eV on Mn and 1.4 eV on Ti: Mn, majority 0.99 × 4, 0.96 and minority 0.12, 0.09, 0.05, 0.04 × 2; Ti, 0.31, 0.27, 0.19 × 2, 0.16 in both spins."]}, "run_times": {"relaxation_and_ground_state": ["The learned potential PET-OMat, first guess at the structure, which DFT may not use (8 atoms): 10 s on 4 vCPUs (Intel Xeon).", "r²SCAN+U single point, 7 runs (spin-polarised): from 12 s (8 atoms, 245 k-points, light settings) to 27 s (16 atoms, 128 k-points, light settings) on 4 vCPUs (Intel Xeon), summing to 2.3 min.", "r²SCAN+U single point, 2 runs (16 atoms, spin-polarised): 16 s (128 k-points, light settings) and 19 s (240 k-points) on 16 vCPUs (Intel Xeon).", "r²SCAN+U search for the lowest filling of the orbitals (8 atoms, 32 k-points, spin-polarised, light settings): 11 s on 4 vCPUs (Intel Xeon).", "r²SCAN+U relaxation, 2 runs (spin-polarised, 7 steps): 16 s (8 atoms, 512 k-points) and 31 s (16 atoms, 128 k-points) on 16 vCPUs (Intel Xeon).", "r²SCAN+U single point with band energies, 2 runs (16 atoms, 240 k-points, spin-polarised): 7 s (bands at 25 k-points) and 34 s (bands at 154 k-points) on 16 vCPUs.", "Together these used 43 vCPU-minutes."]}}